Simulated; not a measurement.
{"formula": "Sn3GeTe4", "space_group": "R3m", "property": "surface energy and band edges", "of": {"face": "(1 1 -2 3)", "terminations": ["half a plane of Sn, with half a plane of Te at 0.13 Å, Sn at 1.42 Å and Te at 1.62 Å beneath it as cut", "Te, with Ge at 0.30 Å, half a plane of Te at 1.37 Å, half a plane of Sn at 1.53 Å and Te at 2.75 Å beneath it as cut"]}, "method": {"name": "r²SCAN+rVV10 on a slab", "program": "dft"}, "notes": ["The cut isn't flat, but goes round some atoms.", "The cut breaks 10.2 Sn–Te (3.07 to 3.26 Å) bonds per nm², for the two new faces together.", "The slab's two sides differ, so its energy and stress are their means, and any pair of numbers is in the order of the terminations.", "The slab is bare and stoichiometric. A learned potential (PET-OMat) chose its cut.", "The values leave out spin–orbit coupling.", "The remaining notes are on the crystal's structure and ground state.", "The ground state's two gaps alone don't show whether spin–orbit coupling has inverted the bands.", "With spin–orbit coupling a gap in r²SCAN+rVV10 is usually too narrow, unless the bands are inverted, so it needn't be nearer the real one than the gap without."], "caution": "Some of these results are doubtful; see the notes after them.", "structure": {"cell": {"a": 8.819, "c": 11.111}, "sites": [["Sn", "9b", 0.1669, 0.8331, 0], ["Ge", "3a", 0, 0, 0.6442], ["Te", "3a", 0, 0, 0.1822], ["Te", "9b", 0.1613, 0.8387, 0.518]], "relaxed_in": "r²SCAN+rVV10", "starting_structure": "an ordered model of a disordered alloy, made by putting other elements into a structure from the Materials Project or the Crystallography Open Database and relaxing it with the learned potential PET-OMat", "slab": {"atoms": 48, "thickness_A": 17.0, "surface_cell": {"a": 6.3, "b": 13.97, "gamma": 90.5}}}, "values": {"mean_surface_energy_J_per_m2": null, "ionisation_energy_eV": null, "electron_affinity_eV": null}, "ground_state": {"method": "r²SCAN+rVV10", "program": "dft", "energy_above_hull_meV_per_atom": 19, "magnetic_order": "none"}, "notes_on_the_results": {"notes": ["As cut, the slab seems to have an electric field inside, from a polar cut or from charge that passes between its sides, and it wasn't relaxed. Another termination of this face needn't have one. Such a field tilts a slab's levels, and makes its energy depend on its thickness. So its figures are unreliable, and none is given as a value.", "The remaining notes are on the crystal's structure and ground state.", "In r²SCAN+rVV10, a gap as narrow as this crystal's is often half the real one, or less."], "on_the_method": {"known_error": "None applies, since it gives no value."}}, "run_times": {"this_property": ["The learned potential PET-OMat, first guess at the structure, which DFT may not use (8 atoms): 11 s on 4 vCPUs (Intel Xeon).", "The learned potential PET-OMat, screening and relaxations of candidate slabs, 5 runs (at most 128 atoms): from 35 s (1 face) to 2.5 min (12 faces) on 16 vCPUs, summing to 5.9 min.", "r²SCAN+rVV10 single point, 20 runs: from 24 s (8 atoms, 891 k-points) to 3.1 min (48 atoms, 36 k-points, cell with vacuum) on 16 vCPUs (AMD EPYC), summing to 23 min.", "r²SCAN+rVV10 single point, 7 runs: from 19 s (8 atoms, 130 k-points) to 41 s (24 atoms, 6 k-points, cell with vacuum) on 4 vCPUs, summing to 3.6 min.", "r²SCAN+rVV10 relaxation in a fixed cell, 4 runs (12 k-points, cell with vacuum): from 47 s (24 atoms, 5 steps) to 97 s (40 atoms, 8 steps) on 16 vCPUs (AMD EPYC), summing to 4.5 min.", "r²SCAN+rVV10 single point with band energies, 2 runs (40 atoms, 20 k-points, bands at 20 k-points, cell with vacuum): 1.9 to 2.0 min each on 16 vCPUs (AMD EPYC).", "r²SCAN+rVV10 single point with band energies, 2 runs (8 atoms, bands at 1 k-point): 7 s (54 k-points) and 7 s (108 k-points) on 4 vCPUs (AMD EPYC).", "HSE06 single point with band energies, 3 runs (8 atoms, 54 k-points): from 27 s (bands at 3 k-points) to 33 s (bands at 2 k-points) on 16 vCPUs (AMD EPYC), summing to 87 s.", "HSE06 single point, 2 runs (24 atoms, 6 k-points, cell with vacuum): 8.9 to 9.1 min each on 16 vCPUs (AMD EPYC).", "Together these used 15 vCPU-hours.", "These runs were for 10 cuts of its faces together."]}}